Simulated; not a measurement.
{"formula": "Y2Fe2Al", "space_group": "Immm", "property": "electric field gradients and quadrupole couplings", "method": {"name": "r²SCAN", "program": "dft", "known_error": "In our tests on 74 crystals, none a known magnet or with a U, 83 quadrupole couplings lay typically 10% from the measured ones, but small ones can be far off, and in four salts with nearly degenerate d orbitals Fe's Mössbauer splittings were mostly 1.6 to 3 times too large."}, "notes": ["The gradients are for atoms at rest. Vzz is the tensor's principal value of largest size. A coupling is the size of eQVzz/h, for the isotope's tabulated quadrupole moment Q (Stone, IAEA, INDC(NDS)-0833, 2021).", "The gradients are those of the magnetic state, whose order, uneven filling of the orbitals or slight distortion can give a site a gradient or an asymmetry that the structure's symmetry forbids. Where it makes a site's atoms differ, the largest is given. An NQR line leaves out the hyperfine field of that order, which would split it.", "The remaining notes are on the crystal's structure and ground state.", "r²SCAN puts the magnetic metals Cr, Fe and Co too low in energy beside many of their compounds, so one that has been made can seem unstable, most of all where that element is among its competing phases.", "r²SCAN can give a metal moments that are too large, or that the real one lacks, and can choose the wrong order."], "caution": "Some of these results are doubtful; see the notes after them.", "structure": {"cell": {"a": 4.292, "b": 5.339, "c": 8.747}, "sites": [["Y", "4i", 0, 0, 0.3038], ["Fe", "4g", 0, 0.2666, 0], ["Al", "2b", 0, 0.5, 0.5]], "relaxed_in": "r²SCAN", "starting_structure": "a calculated one from the Alexandria database"}, "values": {"sites": {"Y": {"Vzz_1e21_V_per_m2": 5.54, "asymmetry": 0.55}, "Fe": {"Vzz_1e21_V_per_m2": 5.5, "asymmetry": 0.91}, "Al": {"Vzz_1e21_V_per_m2": 3.1, "asymmetry": 0.24, "Vzz_axis": "along c", "isotope": "27Al", "quadrupole_coupling_size_MHz": 11.0, "highest_NQR_line_MHz": 3.25}}}, "ground_state": {"method": "r²SCAN", "program": "dft", "energy_above_hull_meV_per_atom": 109, "magnetic_order": "antiferromagnetic"}, "notes_on_the_results": {"notes": ["By Löwdin's projections, Al's p orbital along the axis of Vzz holds 0.84 electrons, and the two across it 0.94 each on average. These counts move charge from anions to cations, so they compare only between sites with like neighbours, and to about 0.03 electron. In our tests an imbalance of under 0.2 electron followed the gradient poorly.", "At Y and Fe, a coarser mesh of k-points may change the gradient by up to a quarter, or by 0.04 × 10²¹ V/m² where it is small.", "Where the asymmetry is near 1, Vzz's sign and axis say little."]}, "run_times": {"this_property": ["r²SCAN single point with electric field gradients, 2 runs (10 atoms, spin-polarised): 26 s (960 k-points) and 48 s (1,960 k-points) on 16 vCPUs (AMD EPYC).", "r²SCAN single point (10 atoms, 448 k-points, spin-polarised): 20 s on 16 vCPUs (AMD EPYC).", "Together these used 25 vCPU-minutes."]}}